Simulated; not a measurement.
{"material": "amorphous SiO₂/largely crystalline HfO₂ with an oxide layer of 75% Lu and 25% Ge", "family": "dipole layers between amorphous silica and largely crystalline hafnia", "design": {"dopant": "Ge", "codopant": "Lu", "share": 75}, "added_cations_1e14_per_cm2": {"Ge": 1.81, "Lu": 5.44}, "method": "Learned potentials made this structure. NEP89 quenched the two films, and PET-MAD relaxed them, and then, with every mass set to 25 u, melted the middle of the stack at 5000 K, held it at 3200 K for 4.5 ps, cooled it to 1400 K in 9 ps and then to 100 K, and relaxed it. r²SCAN at 500 eV (PAW, Γ point, dipole correction) then relaxed it for up to 12 steps, towards 0.12 eV/Å. Atoms tagged 0 stayed where the potentials put them, and those tagged 2 moved as one body. The undoped stacks' and crystalline oxides' values were calculated beforehand in the DFT code, with the same PAW files. A threshold shift is the vacuum step of a blank, which is the same stack with a layer of HfO₂, less this stack's.", "check_against_measurements": "This method missed its check: for six elements, differences between mean shifts were 0.32 V off, where 0.25 was allowed and predicting no change gives 0.44. That supports a large change's direction, and not its size. The other quantities are unchecked. No measured shift was compared for Ge. No measured shift was compared for Lu.", "limits": "There is no silicon channel, gate metal or fixed charge, and the layer was put at the interface by hand. The potentials have no explicit long-range electrostatics. PET-MAD's energies favour large dipoles more than r²SCAN's do, so it probably exaggerates differences between layers. The slab's free faces can set its gap. The melt's height is fixed by an assumed volume for each oxide, which the added thickness mostly repeats.", "note": "This is one small glass. Its step scatters from glass to glass by 0.6 to 1.2 V, depending on the layer, so only the mean of many is a prediction. A state's shares are as the DFT code divides it among the atoms, and another division would give other shares.", "zero_of_the_shifts": "The blank only adds HfO₂ to HfO₂, which should shift nothing, yet its vacuum step lies 0.26 ± 0.05 V from that of the stack with no layer, for an unknown cause. So the zero of these shifts is unsure by about that much, and those from the blank were mostly more negative than the measured ones. This layer's mean shift is negative from the blank and positive from the stack with no layer, so the calculation doesn't show which way it moves a threshold.", "threshold_shift_of_all_cells_V": {"mean": -0.256, "standard_error": 0.082, "cells": 127, "mean_from_the_stack_with_no_layer": 0.015}, "r2SCAN": {"vacuum_step_hafnia_less_silica_eV": -0.912, "slab_gap_eV": 3.645, "highest_filled_state_shares": {"O": 0.89, "Si": 0.01, "Hf": 0.01, "Lu": 0.09, "Ge": 0.0}, "lowest_empty_state_shares": {"O": 0.6, "Si": 0.03, "Hf": 0.06, "Lu": 0.19, "Ge": 0.12}, "threshold_shift_V": 0.116, "largest_force_left_eV_per_angstrom": 0.095, "dopants": {"Ge": {"effective_coordination_number": 3.91, "oxygen_bond_angstrom": 1.777, "share_of_its_oxygens_on_Si": 0.25, "share_of_its_oxygens_on_Hf": 0.38}, "Lu": {"effective_coordination_number": 5.02, "oxygen_bond_angstrom": 2.21, "share_of_its_oxygens_on_Si": 0.46, "share_of_its_oxygens_on_Hf": 0.42}}, "Si_O_Si_bridges": 43, "oxygens_on_one_Si": 10, "O_O_bonds": 0}, "structure_from_the_learned_potentials": {"cell_angstrom": [10.5, 10.5, 29.0], "elements": "O Si O O Si O O O Si O O O Si Si O O Si O O Si Si Si O O O O O O O Si Si O O Si O Si Si O Si O O O O O O O Si O O Si O Si O Si O Si O O O Si O O O Si O O Si Si O O O O O O Hf O O Hf O Hf O Hf O O Hf O O O O O O Hf O O Hf Hf O O Hf O Hf O O O O O O Hf Hf Hf O Hf O Hf Hf O Hf O O O O Hf O O O Hf Hf O O Hf O O O Hf O O Hf O O O Hf O O O Lu O Lu O O O Lu Lu O Ge Ge Lu O O O O O Lu O O O", "tags": "111010011110011110000000011011011100110100001000111110100110100100001011222122221211212122112121111122112111112221121122112212211222121112221221111111111111111111111", "positions_angstrom": [[2.74, 0.416, 12.573], [9.507, 9.94, 12.3], [5.921, 6.086, 9.196], [5.727, 4.44, 7.378], [7.462, 7.96, 13.474], [9.86, 3.636, 5.978], [4.069, 10.345, 7.717], [7.492, 7.775, 10.352], [1.342, 3.197, 10.844], [6.837, 3.807, 9.696], [6.091, 7.857, 12.555], [3.89, 1.062, 5.374], [5.192, 7.603, 6.162], [6.081, 0.963, 10.816], [3.097, 6.082, 9.397], [1.374, 4.245, 9.628], [1.455, 5.871, 9.402], [2.062, 2.992, 5.727], [9.553, 6.292, 6.136], [6.739, 4.906, 8.535], [4.602, 10.347, 6.171], [10.162, 10.208, 6.604], [0.714, 2.523, 7.914], [4.682, 3.587, 5.29], [3.867, 2.398, 7.633], [1.821, 1.122, 14.944], [2.826, 2.853, 11.426], [0.279, 1.008, 5.807], [8.921, 2.315, 9.234], [8.528, 8.68, 9.483], [3.622, 2.554, 6.013], [2.411, 9.046, 14.427], [4.969, 1.493, 11.855], [6.083, 8.3, 10.987], [6.201, 0.14, 6.339], [4.479, 6.776, 9.006], [2.763, 0.124, 14.181], [0.683, 1.771, 10.314], [4.22, 1.172, 8.659], [3.277, 0.829, 9.932], [7.399, 4.626, 5.402], [4.439, 8.884, 5.464], [8.222, 4.952, 7.849], [5.248, 6.187, 5.368], [5.702, 1.355, 9.289], [1.017, 6.368, 7.844], [5.783, 4.693, 5.785], [9.318, 7.638, 8.472], [10.4, 8.764, 15.386], [0.886, 8.406, 14.191], [8.201, 9.434, 13.2], [3.409, 1.367, 11.462], [0.638, 3.716, 12.186], [8.778, 4.847, 6.302], [6.227, 9.907, 11.003], [7.301, 9.563, 6.842], [8.658, 9.953, 6.063], [8.625, 3.929, 11.579], [0.576, 6.443, 10.612], [10.303, 7.266, 7.228], [7.405, 1.776, 11.277], [10.142, 0.188, 8.158], [4.367, 7.405, 7.532], [8.049, 3.03, 10.389], [7.586, 9.566, 8.444], [0.325, 8.695, 6.574], [10.347, 1.604, 8.925], [0.586, 2.57, 6.299], [1.182, 6.765, 14.056], [6.732, 8.081, 6.439], [9.277, 9.6, 10.664], [4.742, 7.937, 10.168], [8.807, 9.418, 21.696], [5.308, 6.695, 21.895], [1.808, 8.169, 23.281], [6.998, 10.457, 20.014], [3.549, 1.773, 23.704], [0.054, 0.333, 22.174], [5.301, 4.166, 21.698], [0.054, 5.582, 22.181], [6.946, 7.969, 19.703], [5.31, 8.168, 23.285], [3.778, 2.741, 19.533], [9.115, 0.031, 17.877], [7.055, 0.331, 22.182], [1.843, 7.681, 17.991], [7.053, 1.771, 23.71], [9.407, 2.985, 17.767], [0.058, 9.464, 23.648], [1.805, 6.694, 21.893], [8.368, 8.03, 17.663], [8.826, 3.881, 19.557], [1.804, 1.445, 21.889], [8.82, 5.437, 18.124], [8.802, 2.918, 23.286], [1.743, 9.101, 19.543], [3.569, 0.106, 20.018], [9.441, 4.337, 14.112], [9.031, 4.219, 16.124], [3.58, 5.296, 20.059], [1.802, 2.917, 23.282], [7.061, 9.464, 23.658], [1.881, 5.198, 18.193], [0.061, 2.723, 19.966], [3.557, 7.025, 23.704], [3.614, 8.041, 19.716], [7.097, 2.851, 19.46], [5.46, 3.874, 19.686], [0.083, 1.365, 18.428], [3.517, 6.499, 18.344], [0.054, 1.77, 23.706], [3.555, 5.582, 22.18], [8.806, 6.695, 21.894], [3.421, 1.19, 18.245], [1.871, 3.821, 19.616], [8.804, 1.448, 21.892], [0.197, 6.439, 18.32], [6.147, 2.703, 14.51], [3.56, 9.467, 23.656], [0.059, 7.022, 23.709], [1.786, 2.465, 18.038], [8.666, 9.305, 19.475], [5.313, 9.416, 21.7], [5.305, 1.444, 21.896], [7.035, 5.361, 20.004], [8.808, 8.168, 23.282], [7.054, 5.58, 22.183], [0.109, 5.283, 20.009], [4.754, 10.171, 17.753], [3.554, 0.331, 22.179], [7.045, 4.213, 23.659], [1.811, 9.416, 21.695], [0.02, 0.045, 20.049], [5.302, 2.919, 23.284], [7.141, 4.877, 16.145], [10.399, 8.051, 19.562], [5.312, 9.257, 19.553], [8.796, 4.168, 21.701], [7.059, 7.021, 23.71], [1.802, 4.166, 21.699], [7.042, 6.555, 18.274], [0.047, 4.213, 23.655], [3.55, 4.216, 23.656], [4.655, 2.306, 16.724], [8.183, 2.593, 13.406], [5.302, 7.593, 17.658], [5.12, 4.368, 15.994], [6.952, 8.111, 15.035], [0.29, 9.021, 12.791], [8.511, 6.828, 13.154], [9.97, 5.604, 12.302], [5.206, 8.948, 15.978], [9.239, 2.283, 15.278], [5.541, 1.388, 15.476], [1.737, 5.646, 15.395], [0.624, 2.62, 14.089], [0.171, 5.666, 16.322], [3.374, 6.055, 16.095], [4.327, 0.187, 14.785], [5.219, 5.053, 18.02], [1.743, 10.492, 18.092], [8.599, 9.485, 16.066], [6.661, 0.127, 15.872], [9.651, 1.004, 12.758], [2.007, 4.052, 14.847]]}, "structure_after_r2SCAN": {"cell_angstrom": [10.5, 10.5, 29.0], "elements": "O Si O O Si O O O Si O O O Si Si O O Si O O Si Si Si O O O O O O O Si Si O O Si O Si Si O Si O O O O O O O Si O O Si O Si O Si O Si O O O Si O O O Si O O Si Si O O O O O O Hf O O Hf O Hf O Hf O O Hf O O O O O O Hf O O Hf Hf O O Hf O Hf O O O O O O Hf Hf Hf O Hf O Hf Hf O Hf O O O O Hf O O O Hf Hf O O Hf O O O Hf O O Hf O O O Hf O O O Lu O Lu O O O Lu Lu O Ge Ge Lu O O O O O Lu O O O", "tags": "111010011110011110000000011011011100110100001000111110100110100100001011222122221211212122112121111122112111112221121122112212211222121112221221111111111111111111111", "positions_angstrom": [[2.558, 0.81, 12.592], [9.599, 9.831, 12.198], [5.924, 6.09, 9.193], [5.727, 4.44, 7.378], [7.522, 7.815, 13.349], [9.86, 3.636, 5.978], [4.069, 10.345, 7.717], [7.468, 7.781, 10.324], [1.393, 3.232, 10.732], [6.829, 3.804, 9.695], [6.085, 7.818, 12.523], [3.89, 1.062, 5.374], [5.192, 7.603, 6.162], [6.072, 0.962, 10.81], [3.117, 6.036, 9.379], [1.243, 4.3, 9.557], [1.471, 5.908, 9.377], [2.062, 2.992, 5.727], [9.553, 6.292, 6.136], [6.739, 4.906, 8.535], [4.602, 10.347, 6.171], [10.162, 10.208, 6.604], [0.714, 2.523, 7.914], [4.682, 3.587, 5.29], [3.867, 2.398, 7.633], [2.009, 1.023, 15.085], [2.968, 2.982, 11.07], [0.279, 1.008, 5.807], [8.89, 2.267, 9.148], [8.516, 8.664, 9.456], [3.622, 2.554, 6.013], [2.562, 9.04, 14.106], [4.949, 1.496, 11.84], [6.068, 8.306, 10.964], [6.201, 0.14, 6.339], [4.479, 6.776, 9.006], [2.855, 0.149, 14.083], [0.701, 1.792, 10.29], [4.22, 1.172, 8.659], [3.288, 0.761, 9.928], [7.399, 4.626, 5.402], [4.439, 8.884, 5.464], [8.222, 4.952, 7.849], [5.248, 6.187, 5.368], [5.702, 1.351, 9.282], [1.017, 6.368, 7.844], [5.783, 4.693, 5.785], [9.318, 7.638, 8.472], [10.597, 8.683, 15.151], [1.056, 8.327, 13.94], [8.334, 9.266, 13.137], [3.406, 1.479, 11.379], [0.82, 3.668, 12.15], [8.778, 4.847, 6.302], [6.223, 9.91, 11.038], [7.301, 9.563, 6.842], [8.658, 9.953, 6.063], [8.78, 3.859, 11.435], [0.663, 6.536, 10.594], [10.303, 7.266, 7.228], [7.416, 1.763, 11.226], [10.142, 0.188, 8.158], [4.367, 7.405, 7.532], [8.062, 3.001, 10.313], [7.586, 9.566, 8.444], [0.325, 8.695, 6.574], [10.347, 1.604, 8.925], [0.586, 2.57, 6.299], [1.326, 6.69, 13.791], [6.732, 8.081, 6.439], [9.295, 9.571, 10.588], [4.723, 7.95, 10.155], [8.842, 9.336, 21.31], [5.342, 6.614, 21.509], [1.843, 8.088, 22.895], [7.041, 10.371, 19.637], [3.584, 1.692, 23.319], [0.089, 0.251, 21.789], [5.335, 4.084, 21.313], [0.089, 5.5, 21.796], [7.017, 7.91, 19.248], [5.344, 8.087, 22.9], [3.781, 2.669, 19.121], [9.146, -0.101, 17.535], [7.09, 0.25, 21.796], [1.875, 7.621, 17.652], [7.088, 1.689, 23.324], [9.349, 2.846, 17.46], [0.092, 9.383, 23.262], [1.84, 6.613, 21.507], [8.674, 7.789, 17.365], [8.831, 3.771, 19.222], [1.839, 1.364, 21.503], [8.882, 5.289, 17.788], [8.836, 2.836, 22.9], [1.812, 9.037, 19.183], [3.607, 0.04, 19.615], [9.544, 4.246, 13.936], [9.096, 4.167, 15.897], [3.617, 5.218, 19.684], [1.836, 2.835, 22.896], [7.095, 9.383, 23.272], [1.913, 5.152, 17.806], [0.086, 2.65, 19.606], [3.592, 6.943, 23.319], [3.679, 7.974, 19.353], [7.092, 2.77, 19.126], [5.454, 3.792, 19.304], [0.093, 1.279, 18.072], [3.559, 6.439, 17.997], [0.089, 1.688, 23.32], [3.59, 5.5, 21.794], [8.841, 6.614, 21.508], [3.404, 1.125, 17.83], [1.876, 3.766, 19.222], [8.839, 1.366, 21.507], [0.179, 6.444, 17.992], [6.345, 2.612, 14.304], [3.594, 9.386, 23.271], [0.093, 6.941, 23.323], [1.768, 2.41, 17.659], [8.736, 9.194, 19.14], [5.347, 9.334, 21.314], [5.34, 1.362, 21.51], [7.051, 5.295, 19.604], [8.843, 8.087, 22.897], [7.089, 5.499, 21.797], [0.146, 5.22, 19.638], [4.74, 10.087, 17.336], [3.589, 0.25, 21.793], [7.08, 4.132, 23.274], [1.846, 9.335, 21.31], [0.046, -0.017, 19.686], [5.336, 2.838, 22.899], [7.196, 4.882, 15.87], [10.489, 7.987, 19.31], [5.366, 9.195, 19.148], [8.831, 4.086, 21.316], [7.094, 6.94, 23.325], [1.837, 4.084, 21.313], [7.114, 6.43, 17.864], [0.082, 4.132, 23.27], [3.585, 4.135, 23.271], [4.753, 2.237, 16.411], [8.351, 2.503, 13.26], [5.369, 7.529, 17.313], [5.178, 4.308, 15.635], [7.068, 7.916, 14.919], [0.409, 8.915, 12.56], [8.488, 6.653, 12.937], [10.099, 5.536, 12.221], [5.222, 8.825, 15.613], [9.45, 2.164, 15.074], [5.693, 1.289, 15.237], [1.838, 5.57, 15.164], [0.821, 2.46, 13.997], [0.227, 5.602, 15.997], [3.471, 6.073, 15.762], [4.468, 0.174, 14.435], [5.228, 4.972, 17.641], [1.747, 10.417, 17.741], [8.722, 9.314, 15.763], [6.762, -0.031, 15.56], [9.752, 0.875, 12.656], [2.187, 3.964, 14.675]]}, "run_times": ["melt and quench of 2 cells with the learned potential PET-MAD, 64 runs (165 atoms): 2,014 to 6,081 s each on 4 vCPUs (AMD EPYC, Intel Xeon).", "r²SCAN relaxation, 128 runs (165 atoms): 111 to 1,196 s each on 16 vCPUs (AMD EPYC, Intel Xeon).", "HSE06 single point, 4 runs (165 atoms): 721 to 975 s each on 16 vCPUs (AMD EPYC, Intel Xeon)."]}